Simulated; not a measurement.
{"formula": "Ca2Pt7ZnP3", "space_group": "I-4m2", "property": "electric field gradients and quadrupole couplings", "method": {"name": "r²SCAN", "program": "dft", "known_error": "In our tests on 74 crystals, 83 quadrupole couplings of various elements lay typically 10% from the measured ones, and within 25% four times in five, though small ones can be far off."}, "notes": ["The gradients are for atoms at rest. Vzz is the tensor's principal value of largest size. A coupling is the size of eQVzz/h, for the isotope's tabulated quadrupole moment Q (Stone, IAEA, INDC(NDS)-0833, 2021). A site's number counts its element's sites in the structure's order.", "Spin–orbit coupling is left out, which can move the gradients at and beside Pt. In our tests it moved some heavy elements' by next to nothing, and Bi's in Bi₂Se₃ by over half."], "caution": "Some of these results are doubtful; see the notes after them.", "values": {"sites": {"Ca": {"Vzz_1e21_V_per_m2": 0.43, "asymmetry": 0.19, "isotope": "43Ca", "quadrupole_coupling_size_MHz": 0.42, "highest_NQR_line_MHz": 0.09}, "Pt1": {"Vzz_1e21_V_per_m2": null}, "Pt2": {"Vzz_1e21_V_per_m2": null}, "Pt3": {"Vzz_1e21_V_per_m2": null}, "Pt4": {"Vzz_1e21_V_per_m2": null}, "Zn": {"Vzz_1e21_V_per_m2": 0.16, "asymmetry": 0.0, "Vzz_axis": "along c", "isotope": "67Zn", "quadrupole_coupling_size_MHz": 0.471, "highest_NQR_line_MHz": 0.141}, "P1": {"Vzz_1e21_V_per_m2": 3.46, "asymmetry": 0.0}, "P2": {"Vzz_1e21_V_per_m2": -1.19, "asymmetry": 0.52}}}, "structure": {"cell": {"a": 4.02, "c": 26.803}, "sites": [["Ca", "4e", 0, 0, 0.335], ["Pt", "2a", 0, 0, 0], ["Pt", "4e", 0, 0, 0.2072], ["Pt", "4f", 0, 0.5, 0.0726], ["Pt", "4f", 0, 0.5, 0.5743], ["Zn", "2b", 0, 0, 0.5], ["P", "2c", 0, 0.5, 0.25], ["P", "4e", 0, 0, 0.122]], "relaxed_in": "r²SCAN", "starting_structure": "a calculated one, made by putting other elements into a structure from the Materials Project or the Crystallography Open Database and relaxing it with the learned potential PET-OMat"}, "ground_state": {"method": "r²SCAN", "program": "dft", "energy_above_hull_meV_per_atom": 0, "magnetic_order": "none"}, "notes_on_the_results": {"notes": ["In 10²¹ V/m², Vzz comes out as −7.24 (asymmetry 0.00) at Pt1, +43.9 (asymmetry 0.58) at Pt2, −4.24 (asymmetry 0.60) at Pt3 and −5.01 (asymmetry 0.27) at Pt4. That isn't given as a value, since it's what is left of large parts that cancel, on which our codes have disagreed.", "At Ca, P1 and P2, a coarser mesh of k-points may change the gradient by up to a quarter, or by 0.04 × 10²¹ V/m² where it is small."]}, "run_times": {"this_property": ["r²SCAN single point with electric field gradients (13 atoms, 1,024 k-points): 38 s on 16 vCPUs (AMD EPYC).", "r²SCAN single point with electric field gradients (13 atoms, 400 k-points): 41 s on 4 vCPUs (AMD EPYC).", "Together these used 13 vCPU-minutes."]}}